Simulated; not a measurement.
{"film": "amorphous La₂O₃", "guest": "Sn", "charge": "+2", "method": "Plane-wave PAW DFT in our DFT code, at Γ, in fixed periodic cells with one added atom of the guest. Many starts were proposed by a learned potential, and r²SCAN found every structure here, with a cutoff of 330 eV, coarse grids and a held total spin. Energies are single points at those structures, with a free spin and the program's search for lower electronic states, in r²SCAN, r²SCAN+rVV10 and PBEsol at 570 eV, and in HSE06 and DD-PBE0 at 510 eV. (The cutoffs are smooth, and the program's warnings quote their upper ends, 10% higher.) Another method may prefer another site, spin or path than r²SCAN's. DD-PBE0 is PBE0 with 1/ε∞ of exact exchange, here 0.24. A full shell with a wide gap was tested for a magnetic state only in r²SCAN. There is no spin–orbit coupling, and no thermal or zero-point term. A cell's highest filled and lowest empty Kohn–Sham levels are given where they lie at the guest, shifted for its images, which can put them outside the gap.", "cells": "The film is modelled by 6 periodic cells, with no surface, which were chosen from 9 for a low energy and a wide gap. First the learned potential PET-MAD-S 1.6 quenched them from the melt at a median rate of about 400 K/ps, with springs to keep hot anions from pairing. r²SCAN, in an earlier build of our DFT code, then aged each by keeping whichever of over 100 local disturbances lowered it, and r²SCAN+rVV10 relaxed it to zero stress. This record uses 1 of them. Cell 2 is left out, as its film partly crystallised during the searches. Cell 3 is left out, as its film partly crystallised during the searches.", "check_against_measurements": "This film and charge haven't been checked. In the method's main check, which it missed, singly charged ions' barriers in SiO₂ and As₂Se₃ were about a quarter too low. Six looser comparisons were from 56% too low to 31% too high, and four disputed or doubtful measurements were missed by factors of 2 to 9.", "known_errors": "Cells' barriers scatter by a median 21% of their mean. A missed chain leaves a barrier too high, and a missed site too low. Searched twice as hard from another seed, 11 barriers under 2.8 eV moved by a mean of 7% (37% at worst). Higher ones are usually too high: 11 moved by a mean of 12% (39% at worst), mostly downwards. The RPA, at r²SCAN's structures, differed from 113 full shells' barriers by a mean of 4%, and VASP's r²SCAN from 14 barriers by 1%. In cells four times as large, 9 barriers at charge +1 moved by a mean of 1.4%, and 3 other saddles weren't found again. Real films have rarer and deeper traps, and other defects, than a few small cells do.", "film_alone": {"atoms_in_a_cell": {"La": 42, "O": 63}, "density_g_per_cm3": 6.28, "r²SCAN_permittivity_at_Γ_as_a_median_of_three_cells": {"static": 26.45, "optical": 4.24}, "gap_at_Γ_eV": {"r²SCAN": 3.87, "r²SCAN+rVV10": 3.78, "PBEsol": 3.37, "HSE06": 4.91, "DD-PBE0": 5.56}}, "definitions": "A cell's barrier is the highest top on the lowest chain of hops found that takes the guest from its lowest site to a site at least 10 Å away, and counts from the lowest site. The search, in r²SCAN, pulled the guest from the low sites in many directions, ran elastic bands between some of them, converged the saddles that mattered, and relaxed to both sides of each. The other methods were run only at the first site and r²SCAN's one or two highest tops, so they can miss their own highest. It's that atom's own barrier, with no field and no other defect. The charge is the whole cell's, and the barrier has no correction for its images. The film's strain energy is that of its atoms as they stand, with the guest taken away, over the untouched film. Its lasting change compares the last site with the first, each emptied and relaxed. Two of the film's atoms count as bonded up to 0.33 Å over their covalent radii's sum, unless both are Si, Ge, B or P and they share two or more N, O or C neighbours. A bond is listed as broken or made only if their distance also changes by over 0.5 Å, and a metal's contacts with metals, Si or Ge aren't listed.", "this_charge's_mean_energy_over_the_stablest_at_mid-gap_eV": {"r²SCAN": 0.0, "HSE06": 0.0}, "mean_barrier_eV": {"r²SCAN": 4.22, "r²SCAN+rVV10": 4.17, "PBEsol": 4.06, "HSE06": 4.54, "DD-PBE0": 4.53}, "methods_spread_percent_of_r²SCAN's": 11, "rates": {"about": "log₁₀ of the rate a second of such a move, from each method's mean barrier, with an assumed prefactor of 10¹³ a second, no field, and the film and the charge unchanged. An error of 0.2 eV is 1.5 powers of ten at 400 °C.", "100 °C": {"r²SCAN": -44.0, "r²SCAN+rVV10": -43.3, "PBEsol": -41.8, "HSE06": -48.3, "DD-PBE0": -48.2, "r²SCAN's_slowest_and_fastest_cells": [-44.0, -44.0]}, "400 °C": {"r²SCAN": -18.6, "r²SCAN+rVV10": -18.2, "PBEsol": -17.4, "HSE06": -21.0, "DD-PBE0": -20.9, "r²SCAN's_slowest_and_fastest_cells": [-18.6, -18.6]}}, "by_cell": {"cell 1": {"search": "2 paths that a learned potential proposed, 176 pulls and 12 bands met 154 sites and 21 converged saddles, in 15,386 force calls, of which the last 6,949 gained little or nothing.", "barrier_eV": {"r²SCAN": 4.22, "r²SCAN+rVV10": 4.17, "PBEsol": 4.06, "HSE06": 4.54, "DD-PBE0": 4.53}, "r²SCAN": {"lowest_site": {"film's_bonds_changed": {"broken": {"La–O": 19}, "made": {"La–O": 18}}, "neighbours_Å": "O 2.02, O 2.08, O 2.10, La 3.74", "guest's_Bader_charge_e": 1.22, "cell's_moment_μB": 0, "highest_filled_level": {"over_the_film's_valence_edge_eV": -0.02, "share_on_the_guest": 0.3}, "film's_strain_energy_eV": 3.98, "atoms_within_3.6_Å_of_the_guest_xyz": "O -0.26 -1.99 -0.23; O -1.98 0.44 -0.47; O -0.34 0.22 2.06; La -2.89 0.97 1.67; La -1.77 2.76 -1.38; La 2.00 0.37 2.91"}, "highest_top": {"distance_from_the_lowest_site_Å": 3.7, "film's_bonds_changed_since_then": {"broken": {"La–O": 24}, "made": {"La–O": 20}}, "neighbours_Å": "O 2.02, O 2.10, O 2.49, O 2.53, La 3.24", "guest's_Bader_charge_e": 1.28, "cell's_moment_μB": 0, "highest_filled_level": {"over_the_film's_valence_edge_eV": 0.13, "share_on_the_guest": 0.29}, "film's_strain_energy_eV": 7.43, "atoms_within_3.6_Å_of_the_guest_xyz": "O -1.25 1.35 0.82; O 0.13 -2.06 0.41; O -2.12 -0.81 -1.03; O 0.94 0.48 2.30; La 2.19 0.93 -2.20; La 0.03 -1.73 2.75; La -0.62 -2.37 -2.15; O -2.31 -1.38 1.88; La -3.40 0.79 0.70; O 0.81 -0.51 -3.45"}, "hops": [{"top_eV": 1.44, "neighbours_at_the_top_Å": "O 1.95, O 2.01, La 3.42, La 3.46", "next_site_eV": 0.69, "neighbours_there_Å": "O 2.01, O 2.04, O 2.07, La 3.59, La 3.68", "guest_moves_Å": 0.6, "film's_largest_move_Å": 1.8, "lesser_sites_passed": 4}, {"top_eV": 4.22, "neighbours_at_the_top_Å": "O 2.02, O 2.10, O 2.49, O 2.53, La 3.24", "next_site_eV": 2.65, "neighbours_there_Å": "O 2.05, O 2.07, O 2.14, La 3.86", "guest_moves_Å": 4.6, "film's_largest_move_Å": 1.8, "lesser_sites_passed": 2}, {"top_eV": 3.43, "neighbours_at_the_top_Å": "O 2.03, O 2.05, O 2.30", "next_site_eV": 2.76, "neighbours_there_Å": "O 1.99, O 2.05, O 2.09, La 3.26", "guest_moves_Å": 1.1, "film's_largest_move_Å": 1.8, "lesser_sites_passed": 2}, {"top_eV": 3.87, "top_is": "the highest point of a pull or a band, as no saddle converged", "neighbours_at_the_top_Å": "O 2.05, O 2.07, O 2.19, La 2.98", "next_site_eV": 2.69, "neighbours_there_Å": "O 2.02, O 2.02, O 2.09, La 3.10", "guest_moves_Å": 3.5, "film's_largest_move_Å": 1.5, "lesser_sites_passed": 2}, {"top_eV": 3.85, "neighbours_at_the_top_Å": "O 2.03, O 2.08, O 2.55, La 3.21", "next_site_eV": 0.78, "neighbours_there_Å": "O 2.05, O 2.06, O 2.08, La 3.44, La 3.56", "guest_moves_Å": 4.2, "film's_largest_move_Å": 3.5, "lesser_sites_passed": 7}, {"top_eV": 2.29, "neighbours_at_the_top_Å": "O 2.01, O 2.01, La 3.43", "next_site_eV": 1.92, "neighbours_there_Å": "O 2.06, O 2.10, O 2.20, La 3.48", "guest_moves_Å": 2.0, "film's_largest_move_Å": 1.2}], "film's_bonds_changed_at_the_end": {"broken": {"La–O": 13}, "made": {"La–O": 11}}, "lasting_change_in_the_film_eV": -0.86}}}, "run_times": ["further relaxations at one charge, in r²SCAN at the searches' cutoff, in our DFT code (106 atoms): 5,718 s on 8 vCPUs (Intel Xeon).", "a stretch of the search for hops, in r²SCAN at the searches' cutoff, in our DFT code, 5 runs (106 atoms): 3,771 to 7,792 s each on 16 vCPUs (AMD EPYC, AMD EPYC 9755, Intel Xeon 6975P-C).", "searches for saddles and their ends with a learned potential, and not DFT, 2 runs (106 atoms): 313 to 710 s each on one shared H100.", "saddles from proposed paths, in r²SCAN at the searches' cutoff, in our DFT code (106 atoms): 8,979 s on 8 vCPUs (Intel Xeon).", "bands that could complete a lower chain, in r²SCAN at the searches' cutoff, in our DFT code (106 atoms): 53 s on one H100.", "single points in r²SCAN, with the search for lower states, in our DFT code, 4 runs (105 to 106 atoms): 165 to 766 s each on 8 vCPUs (AMD EPYC 9755).", "single points in r²SCAN, then r²SCAN+rVV10, then PBEsol, with the search for lower states, in our DFT code, 2 runs (106 atoms): 145 to 189 s each on 8 vCPUs (AMD EPYC 9755).", "single points in HSE06, then DD-PBE0, with the search for lower states, in our DFT code, 2 runs (106 atoms): 17 to 20 s each on one H100.", "relaxations of the film with the guest taken out, in r²SCAN at the searches' cutoff, in our DFT code (105 atoms): 1,276 s on 4 vCPUs (AMD EPYC 9755)."]}